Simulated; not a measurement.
{"formula": "Y2AuSb4", "space_group": "P-4m2", "property": "relaxed structure and formation energy", "method": {"name": "r²SCAN+rVV10", "program": "dft"}, "notes": ["The values with spin–orbit coupling rest on a further run, with no atom moved. All the others leave it out.", "The hull is built from a list of measured and predicted phases of these elements, in the same method. Most of those were relaxed by a learned potential and then loosely by DFT, which in a few left the potential's cell as it was.", "In our tests the cohesive energies of 22 transition metals missed by 0.4 eV per atom on average, and a compound carries its elements' errors in proportion.", "The states at the Fermi level are averaged over about 0.1 eV.", "A label such as Sb1 counts that element's sites, in the structure's order.", "The formation energy is relative to hcp Y (ferromagnetic in r²SCAN+rVV10, unlike the real metal; the moments lower that metal by about 40 meV per Y atom), fcc Au and rhombohedral Sb.", "Our list of phases has no other structure of this formula, so none was compared."], "structure": {"cell": {"a": 4.363, "c": 9.632}, "sites": [["Y", "2g", 0, 0.5, 0.2428], ["Au", "1a", 0, 0, 0], ["Sb", "1c", 0.5, 0.5, 0.5], ["Sb", "1d", 0, 0, 0.5], ["Sb", "2g", 0, 0.5, 0.8379]], "relaxed_in": "r²SCAN+rVV10", "before_relaxation": {"source": "a guess, made by putting other elements into a known structure and scaling its cell", "space_group": "P-4m2", "cell": {"a": 4.441, "c": 9.558}, "sites": [["Y", "2g", 0, 0.5, 0.2381], ["Au", "1a", 0, 0, 0], ["Sb", "1c", 0.5, 0.5, 0.5], ["Sb", "1d", 0, 0, 0.5], ["Sb", "2g", 0, 0.5, 0.8557]]}}, "values": {"formation_energy_eV_per_atom": -0.808, "energy_above_hull_meV_per_atom": 40, "cohesive_energy_eV_per_atom": 4.19, "band_gap_eV": 0.0, "states_at_fermi_level_per_eV_per_atom": 0.38, "unenhanced_sommerfeld_coefficient_mJ_per_K2_per_mol_of_atoms": 0.9, "density_g_per_cm3": 7.8, "volume_Å3_per_atom": 26.2, "magnetic_order": "none", "formation_energy_with_spin_orbit_eV_per_atom": -0.818, "band_gap_with_spin_orbit_eV": 0.0, "states_at_fermi_level_with_spin_orbit_per_eV_per_atom": 0.39, "dimensions_of_bonding": 3, "is_polar": false, "nearest_neighbours_Å": {"Au–Sb": 2.68, "Sb–Sb": 3.09, "Y–Sb": 3.18}, "neighbours": {"Y": "8 Sb (4 at 3.18 and 4 at 3.30 Å) and 2 Au at 3.20 Å [1 more Sb at 3.90 Å]", "Au": "4 Sb at 2.68 Å and 4 Y at 3.20 Å", "Sb1": "4 Sb at 3.09 Å and 4 Y at 3.30 Å", "Sb2": "4 Sb at 3.09 Å and 4 Y at 3.30 Å", "Sb3": "2 Au at 2.68 Å (109° apart) and 4 Y at 3.18 Å"}, "lowest_mixture_of_other_formulas": [{"formula": "Y3Au3Sb4", "space_group": "I-43d", "share_of_atoms": 0.476, "formation_energy_eV_per_atom": -0.939, "structure_is_from": "the Materials Project"}, {"formula": "YSb", "space_group": "Fm-3m", "share_of_atoms": 0.286, "formation_energy_eV_per_atom": -1.405, "structure_is_from": "the Materials Project"}, {"formula": "Sb", "share_of_atoms": 0.238}], "energy_above_that_mixture_meV_per_atom": 40}, "notes_on_the_results": {"notes": ["DFT reaches this structure both by itself and after a learned potential has taken the relaxation's first steps. No distortion of lower symmetry was looked for, except any that an order of spins or orbitals brings, so the crystal may be unstable against one.", "No lower state came from starting with parallel spins."], "on_the_method": {"known_error": "On compounds with a large volume per atom in our tests, it missed measured formation enthalpies by 0.06 eV per atom and volumes by 1.7% on average. Its competing phases and elements may have used any of our builds. Put on one zero, their energies agreed within 0.13 meV per atom in nine of ten, but about one magnetic run in fifty ended in another state."}}, "run_times": {"relaxation_and_ground_state": ["The learned potential PET-MAD, first guess at the structure, which DFT may not use (7 atoms): 17 s on 4 vCPUs (AMD EPYC).", "r²SCAN+rVV10 single point, 6 runs (7 atoms): from 12 s (192 k-points, light settings) to 21 s (486 k-points) on 4 vCPUs (AMD EPYC), summing to 96 s.", "r²SCAN+rVV10 relaxation, 2 runs (7 atoms): 18 s (72 k-points, 5 steps) and 24 s (196 k-points, 6 steps) on 4 vCPUs (AMD EPYC).", "r²SCAN+rVV10 relaxation (7 atoms, 486 k-points, 4 steps): 13 s on 16 vCPUs (AMD EPYC).", "r²SCAN+rVV10 single point with band energies (7 atoms, 256 k-points, bands at 126 k-points): 11 s on 16 vCPUs (AMD EPYC).", "r²SCAN+rVV10 single point with density of states (7 atoms, 147 k-points, 1,176-point k-mesh for the density of states): 9 s on 16 vCPUs (AMD EPYC).", "r²SCAN+rVV10+SOC single point with density of states (7 atoms, 147 k-points, 1,176-point k-mesh for the density of states): 26 s on 16 vCPUs (AMD EPYC).", "Together these used 26 vCPU-minutes."]}}